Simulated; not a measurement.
{"formula": "MgHf2MnIr2Al2", "space_group": "P-4m2", "property": "plasma frequency and Fermi velocity", "method": {"name": "r²SCAN", "program": "The DFT code and BoltzTraP2 26.3.1", "known_error": "In our tests on 28 metals, its plasma frequencies missed the measured ones by 13% in the median and were mostly too high, most of all in the magnets Fe and FeSn, at 1.7 and 2.6 times the measured."}, "notes": ["BoltzTraP2 interpolated the bands from 540 irreducible k-points. The sums over the Fermi surface are at 300 K, without spin–orbit coupling. The plasma frequency is Drude's, unscreened. All electrons are taken to have one mean free path λ, which isn't calculated. Correlations that make electrons heavier are left out.", "These are the figures of the magnetic order that is given, and can change much with that order.", "The remaining notes are on the crystal's structure and ground state.", "r²SCAN can give a metal moments that are too large, or that the real one lacks, and can choose the wrong order."], "caution": "Some of these results are doubtful; see the notes after them.", "values": {"plasma_frequency_eV": 1.18, "rms_fermi_velocity_1e5_m_per_s": 2.19, "resistivity_times_mean_free_path_1e-16_ohm_m2": 84.8, "lowest_plasma_frequency_eV": 0.9, "highest_plasma_frequency_eV": 1.3, "resistivity_times_mean_free_path_along_best_axis_1e-16_ohm_m2": 73.0, "resistivity_times_mean_free_path_along_worst_axis_1e-16_ohm_m2": 125}, "structure": {"cell": {"a": 4.507, "c": 6.335}, "sites": [["Mg", "1a", 0, 0, 0], ["Hf", "2g", 0, 0.5, 0.2548], ["Mn", "1c", 0.5, 0.5, 0.5], ["Ir", "1b", 0.5, 0.5, 0], ["Ir", "1d", 0, 0, 0.5], ["Al", "2g", 0, 0.5, 0.7442]], "relaxed_in": "r²SCAN", "starting_structure": "a calculated one from the Open Quantum Materials Database"}, "ground_state": {"method": "r²SCAN", "program": "dft", "energy_above_hull_meV_per_atom": 60, "magnetic_order": "antiferromagnetic"}, "notes_on_the_results": {"notes": ["The plasma frequency is 1.30 eV in the ab plane and 0.90 along c, with a root mean square of 1.18. On their own k-mesh, these sums have 0.18 states per eV and atom at the Fermi level.", "The resistivity times λ is 73.0 × 10⁻¹⁶ Ω m² in the ab plane and 125 along c, with a harmonic mean of 84.8.", "In this method it has few carriers, whose number rests on a slight overlap of the bands, so these figures are only rough."]}, "run_times": {"this_property": ["r²SCAN single point with band energies, 7 runs (16 atoms, 360 k-points, spin-polarised): from 71 s (bands at 42 k-points) to 4.7 min (bands at 320 k-points) on 16 vCPUs (Intel Xeon), summing to 18 min.", "BoltzTraP2, band interpolation and Boltzmann transport, 4 runs (16 atoms, 14 bands): from 4 s (42 irreducible k-points) to 5 s (540 irreducible k-points) on 4 vCPUs (Intel Xeon), summing to 17 s.", "Together these used 4.9 vCPU-hours."]}}